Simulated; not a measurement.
{"formula": "Cu2ZnGeSe4", "space_group": "I-42m", "property": "relaxed structure and ground state", "method": {"name": "B3LYP", "program": "dft", "in_general": "The crystal is relaxed with density functional theory in a plane-wave PAW code, using B3LYP, a hybrid functional that was fitted to molecules, with a fifth of exact exchange, with spin. DFT starts from a learned potential's guess (PET-MAD or PET-OMat) where that lies near the starting structure, and from the starting structure too where the guess goes far. A few collinear magnetic orders are tried wherever a moment survives, and the relaxation keeps the starting symmetry unless such an order lowers it. All this is at 0 K, for perfectly ordered crystals, without zero-point energy, spin–orbit coupling, a Hubbard U or long-range dispersion forces. Here r²SCAN relaxes each crystal first and searches its magnetic orders. B3LYP then relaxes it again on a coarser k-mesh, and its energy is corrected to the usual mesh by the change that r²SCAN shows between the two. In HSE06, where we tested it, that leaves an error of about 2 meV per atom in an insulator, and up to 20 in a metal. Where both functionals give a crystal no moments and a gap of over 0.15 eV, and r²SCAN shows that the coarser mesh displaces its structure, that is corrected in the same way."}, "values": {"volume_Å3_per_atom": 23.28, "density_g_per_cm3": 5.18, "formation_energy_eV_per_atom": -0.503, "band_gap_eV": 0.91, "least_direct_gap_eV": 0.91, "magnetic_order": "none"}, "structure": {"cell": {"a": 5.695, "c": 11.484}, "sites": [["Cu", "4d", 0, 0.5, 0.25], ["Zn", "2a", 0, 0, 0], ["Ge", "2b", 0, 0, 0.5], ["Se", "8i", 0.2423, 0.2423, 0.3737]], "relaxed_in": "B3LYP", "starting_structure": "a calculated one from the Materials Project", "before_relaxation": {"space_group": "I-42m", "cell": {"a": 5.653, "c": 11.291}, "sites": [["Cu", "4d", 0, 0.5, 0.25], ["Zn", "2a", 0, 0, 0], ["Ge", "2b", 0, 0, 0.5], ["Se", "8i", 0.2456, 0.2456, 0.3699]]}}, "notes_on_the_results": {"notes": ["Relaxed Cu₂ZnGeSe₄: space group I-42m, 8 atoms in the primitive cell, 23.28 Å³ per atom, 5.18 g/cm³", "Neighbours: Cu has 4 Se at 2.47 Å [CuSe₄ tetrahedron]. Zn has 4 Se at 2.53 Å [ZnSe₄ tetrahedron]. Ge has 4 Se at 2.43 Å [GeSe₄ tetrahedron]. Se has 1 Ge at 2.43 Å, 2 Cu at 2.47 Å and 1 Zn at 2.53 Å.", "Formation energy: −0.503 eV per atom, from fcc Cu (space group Fm-3m), hcp Zn (space group P6_3/mmc), Ge (space group Fd-3m) and trigonal Se (space group P3_121).", "Magnetism: no moments. No lower state with moments came from a search in r²SCAN, or from a start with high spins in B3LYP.", "r²SCAN had relaxed the crystal to 21.77 Å³ per atom.", "Band gap (B3LYP): 0.91 eV, direct, at Γ. On this structure r²SCAN has no gap."]}, "run_times": {"this_calculation": ["r²SCAN single point, 7 runs (8 atoms): from 7 s (200 k-points, light settings) to 17 s (432 k-points) on 4 vCPUs, summing to 86 s.", "r²SCAN relaxation (8 atoms, 245 k-points, 4 steps): 13 s on 4 vCPUs (AMD EPYC).", "B3LYP single point, 3 runs (8 atoms, 75 k-points): from 18 s to 39 s (spin-polarised) on 16 vCPUs (AMD EPYC), summing to 77 s.", "B3LYP single point, 3 runs (8 atoms, 75 k-points): from 39 s to 65 s (spin-polarised) on 16 vCPUs, summing to 2.8 min.", "PBEsol+U single point (8 atoms, 16 k-points, spin-polarised): 7 s on 4 vCPUs (Intel Xeon 6975P-C).", "B3LYP relaxation (8 atoms, 75 k-points, 5 steps): 2.1 min on 16 vCPUs (Intel Xeon).", "r²SCAN single point with band energies, 2 runs (8 atoms, 245 k-points): 13 s (bands at 3 k-points) and 25 s (bands at 105 k-points) on 4 vCPUs (AMD EPYC).", "r²SCAN single point with band energies (8 atoms, 245 k-points, bands at 336 k-points): 49 s on 16 vCPUs (Intel Xeon).", "B3LYP single point with band energies, 2 runs (8 atoms, 75 k-points): 29 s (bands at 1 k-point) and 80 s (bands at 3 k-points) on 16 vCPUs.", "Together these used 2.5 vCPU-hours."]}}